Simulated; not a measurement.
{"formula": "Y2ON", "space_group": "R-3m", "property": "relaxed structure and formation energy", "method": {"name": "r²SCAN", "program": "dft", "known_error": "On compounds other than oxides and halides in our tests, it missed measured formation enthalpies by 0.06 eV per atom and volumes by 1.6% on average. Its competing phases and elements may have used any of our builds. Put on one zero, their energies agreed within 0.13 meV per atom in nine of ten, but about one magnetic run in fifty ended in another state."}, "notes": ["A learned potential took the relaxation's first steps, and DFT finished it. No distortion of lower symmetry was looked for, except any that an order of spins or orbitals brings, so the crystal may be unstable against one.", "The hull is built from a list of measured and predicted phases of these elements, in the same method. Most of those were relaxed by a learned potential and then loosely by DFT, which in a few left the potential's cell as it was.", "In our tests the cohesive energies of 22 transition metals missed by 0.4 eV per atom on average, and a compound carries its elements' errors in proportion.", "The states at the Fermi level are averaged over about 0.1 eV.", "The formation energy is relative to hcp Y (ferromagnetic in r²SCAN, unlike the real metal; the moments lower that metal by about 40 meV per Y atom), O₂ molecules and N₂ molecules.", "Our list of phases has no other structure of this formula, so none was compared."], "structure": {"cell": {"a": 3.421, "c": 16.812}, "sites": [["Y", "6c", 0, 0, 0.2469], ["O", "3a", 0, 0, 0], ["N", "3b", 0, 0, 0.5]], "relaxed_in": "r²SCAN", "before_relaxation": {"source": "a calculated one from the Alexandria database", "space_group": "R-3m", "cell": {"a": 3.439, "c": 16.993}, "sites": [["Y", "6c", 0, 0, 0.2464], ["O", "3a", 0, 0, 0], ["N", "3b", 0, 0, 0.5]]}}, "values": {"formation_energy_eV_per_atom": -2.59, "energy_above_hull_meV_per_atom": 27, "cohesive_energy_eV_per_atom": 6.56, "band_gap_eV": 0.0, "states_at_fermi_level_per_eV_per_atom": 0.25, "unenhanced_sommerfeld_coefficient_mJ_per_K2_per_mol_of_atoms": 0.58, "density_g_per_cm3": 6.08, "volume_Å3_per_atom": 14.2, "magnetic_order": "none", "dimensions_of_bonding": 3, "is_polar": false, "nearest_neighbours_Å": {"Y–N": 2.39, "Y–O": 2.45}, "neighbours": {"Y": "3 N at 2.39 Å and 3 O at 2.45 Å [YN₃O₃ octahedron]", "O": "6 Y at 2.45 Å", "N": "6 Y at 2.39 Å"}, "shortest_distances_of_other_pairs_Å": {"Y–Y": 3.34}, "lowest_mixture_of_other_formulas": [{"formula": "Y6ON5", "space_group": "C2/m", "share_of_atoms": 0.6, "formation_energy_eV_per_atom": -2.211, "structure_is_from": "Alexandria"}, {"formula": "Y2O3", "space_group": "Ia-3", "share_of_atoms": 0.333, "formation_energy_eV_per_atom": -3.871, "structure_is_from": "the Materials Project"}, {"formula": "Y", "share_of_atoms": 0.067}], "energy_above_that_mixture_meV_per_atom": 27}, "notes_on_the_results": {"notes": ["Through its 3 O and 3 N, Y shares edges with 12 Y, and corners with 6 Y (Y–N/O–Y 180°).", "The relaxed crystal is itself among the listed phases, one from Alexandria.", "No lower state came from starting with parallel spins."]}, "run_times": {"relaxation_and_ground_state": ["The learned potential PET-MAD, first guess at the structure, which DFT may not use (4 atoms): 22 s on 4 vCPUs (AMD EPYC).", "r²SCAN single point, 4 runs (4 atoms): from 5 s to 7 s (both of those: 500 k-points, spin-polarised, light settings) on 4 vCPUs (AMD EPYC), summing to 24 s.", "r²SCAN relaxation (4 atoms, 864 k-points, 5 steps): 10 s on 4 vCPUs (AMD EPYC).", "r²SCAN relaxation (4 atoms, 4,000 k-points, 5 steps): 10 s on 16 vCPUs (AMD EPYC).", "r²SCAN single point with band energies (4 atoms, 864 k-points, bands at 396 k-points): 9 s on 4 vCPUs (AMD EPYC).", "Together these used 7.0 vCPU-minutes."]}}